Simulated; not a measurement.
{"film": "amorphous In–Zn oxide (In:Zn = 1:5)", "defect": "one H in an oxygen vacancy", "method": "Plane-wave PAW DFT in VASP 6.6.1, with the potentials In_d, Ga_d_GW, Zn, O and H, at 450 eV, in a periodic amorphous cell of about 72 metal atoms, made self-consistent at the one k-point (¼, ¼, ¼). Each run begins with a rough one in PBEsol, which in a charged cell gives a BRMIX warning, as it starts from neutral atoms. Every run is a single point at a structure that r²SCAN relaxed in our DFT code, in a cell that a learned potential had quenched. A defect's structure is a minimum from a search about one site. It needn't be the lowest there, nor its charge the stable one. The cell has one defect for about 100 O, and a uniform background cancels any charge. Its O are matched to the perfect film's by the least movement, which also names any vacant site, and a distance from the defect is from the nearest of that site and its H. r²SCAN and LAK are meta-GGAs, and HSE06 is a screened hybrid. A quadrupole coupling, as NMR sees it, is C_Q = eQV_zz/h, where V_zz is the largest principal value in size of the electric field gradient at the nucleus, with the atoms at rest and no spin. η is that tensor's asymmetry, from 0 to 1, and near 1 the sign of C_Q means little. Q is 2.85783 for ²H, −25.58 for ¹⁷O, 772 for ¹¹⁵In, 107 for ⁷¹Ga and 122 for ⁶⁷Zn, in mb (Pyykkö, Mol. Phys. 116, 1328, 2018), the last good to 8%. The cores are frozen, so their polarisation is left out. The atoms described are any H, any hydroxyl's O, the nearest metal to any H on metal and, where electrons are trapped, the nearby metal or pair of metals whose spheres gain most s electrons in r²SCAN. Beside an H, those must also match the metals that hold the electrons in our DFT code. If that leaves no O or no metal, the most changed one is added, which is that within 4 Å whose 1s level the defect moves most, up or down. In, Ga and Zn count as bonded to O within 2.65, 2.35 and 2.5 Å, and to H within 2.45, 2.2 and 2.25, and H to O within 1.3.", "film's_making": "The film is modelled by 6 cubic, periodic and stoichiometric cells of 150 atoms, with no surface and no hydrogen of their own. A learned potential cooled each from a melt, at 30 K/ps from 1,900 to 700 K, at no pressure. Most compositions were cooled more slowly, but those like this one then tend to crystallise. 2 more of this film's cells were dropped for beginning to crystallise. r²SCAN relaxed the cells to zero pressure, though a cube keeps a shear stress of about 1 GPa, and aged them: it put a vacancy (neutral, and +2) or a proton at each O, or a hydride beside each metal atom, relaxed, undid that and relaxed again, and kept any form that was over 0.04 eV lower with no O–O or metal–metal bond. A wider search can still find lower ones. A sputtered or ALD film isn't made so, and its structure may differ.", "known_errors": "Against PySCF's r²SCAN with all electrons in 11 small molecules, the gradients at In, Ga and Zn were on average 10 to 12% too small with the usual potentials, and 2 to 4% with semicore ones, which free the next s and p shells. With either they were about 4% too small at O, and 3% too large at H. In four cells of amorphous InGaZnO₄, semicore potentials raised In's by 10%, Ga's by 9% and Zn's by 4%. No value here is corrected for that. In five defects' cells with the usual potentials, a cutoff of 600 eV or four k-points moved an element's in r²SCAN by under 1% on average. No larger cell was tried, and no second code has repeated a film.", "lab_check": "Against seven measured couplings of Zn, Ga and O in crystalline oxides and hydroxides, r²SCAN's median miss was 20%, which misses our bar of 15%, LAK's 20% and HSE06's 18%. r²SCAN's were 20 to 26% too small at three Ga, 43% at the one Zn, and up to 17% too large at three O. With semicore potentials, which we tried afterwards, its median miss was 18%. We found none at In or H, or in a film.", "series": "Quadrupole couplings: single H atoms in oxygen vacancies in amorphous In–Zn oxide (In:Zn = 1:5)", "cell": {"name": "cell 1, site 131, from a later search", "atoms_with_no_defect": "In12 Zn60 O78", "side_Å": 12.31, "film's_density_g/cm³": 5.92}, "charge": "+1", "hydrogen_is": "H on metal", "metals_about_the_vacant_site_in_the_perfect_film": "Zn4", "atoms_within_4_Å_of_the_defect_or_described_below,_by_their_numbers_in_this_cell,_xyz_in_Å": "the vacant site: 0.40 0.31 -0.33; H 149: 0.00 0.00 0.00; Zn 58: -0.07 -1.62 0.01; Zn 32: -0.71 0.80 1.33; Zn 47: 1.86 1.41 0.22; O 83: 0.11 2.38 0.47; O 82: 3.20 -0.12 0.45; O 130: -1.87 -2.13 0.90; O 76: 1.54 -2.49 0.62; Zn 68: 1.65 1.64 -2.82; Zn 35: -0.83 -0.93 -2.90; O 128: -0.53 -2.56 -1.69; Zn 61: -0.62 3.14 -1.16; O 84: 2.59 2.42 -1.28; O 80: 0.05 0.72 3.14; O 119: 0.92 -0.04 -3.53; O 93: -2.54 1.29 1.86; O 113: -0.06 2.60 -2.91; O 85: -2.24 0.42 -2.77; Zn 31: -3.15 1.28 -1.30; In 9: 2.68 -1.46 2.05; O 97: 2.86 2.33 1.76; Zn 26: 3.99 -1.21 -0.98; Zn 15: -1.63 -3.62 -0.37; Zn 49: -3.67 -1.36 0.82", "about_this_form": ["The perfect film here is a lower form of the cell, to which the search for this defect led."], "nuclei": [{"nucleus": "²H of atom 149", "is": "an H on metal", "neighbours_(and_how_many_O_each_metal_has)": "Zn at 1.62 Å (3 O), Zn at 1.71 Å (3 O); nearest O at 2.42 and 2.97 Å", "C_Q_MHz": {"r²SCAN": 0.059, "LAK": 0.061, "HSE06": 0.059}, "η": {"r²SCAN": 0.57, "LAK": 0.56, "HSE06": 0.58}}, {"nucleus": "¹⁷O of atom 84", "is": "the most changed O within 4 Å", "neighbours_(and_how_many_O_each_metal_has)": "Zn at 1.95 Å (4 O), Zn at 1.96 Å (4 O), Zn at 2.17 Å (5 O), In at 2.18 Å (6 O)", "from_the_defect_Å": 3.18, "in_the_perfect_film": "Zn at 1.98 Å (4 O), Zn at 1.98 Å (4 O), Zn at 1.99 Å (4 O), In at 2.26 Å (6 O)", "moved_from_there_Å": 0.21, "in_the_perfect_film_in_r²SCAN": {"C_Q_MHz": 4.9, "η": 0.18}, "C_Q_MHz": {"r²SCAN": 5.55, "LAK": 5.19, "HSE06": 5.82}, "η": {"r²SCAN": 0.31, "LAK": 0.32, "HSE06": 0.31}}, {"nucleus": "⁶⁷Zn of atom 58", "is": "the nearest metal to an H on metal", "neighbours": "O at 1.93, 2.00 and 2.07 Å; H at 1.62 Å; nearest metal Zn at 2.57 Å", "from_the_defect_Å": 1.62, "in_the_perfect_film": "O at 1.93, 1.93, 2.00 and 2.09 Å; nearest metal Zn at 2.61 Å", "moved_from_there_Å": 0.2, "in_the_perfect_film_in_r²SCAN": {"C_Q_MHz": 17.5, "η": 0.19}, "C_Q_MHz": {"r²SCAN": 18.5, "LAK": 19.0, "HSE06": 19.0}, "η": {"r²SCAN": 0.32, "LAK": 0.32, "HSE06": 0.32}}], "other_atoms_within_4_Å": {"columns": "the atom (and its neighbours), its distance from the defect in Å, C_Q in MHz in the perfect film in r²SCAN, the same here in r²SCAN, LAK and HSE06, and η here in r²SCAN", "rows": ["Zn 32 (3 O and 1 H, was 4 O) 1.71 20.3 -12.5 -12.9 -13.1 0.97", "Zn 47 (4 O) 1.90 17.7 17.5 17.8 17.8 0.55", "O 83 (Zn4) 2.23 1.19 -1.96 -1.88 -2.03 0.79", "O 82 (InZn3) 2.94 -1.89 -1.44 -1.40 -1.43 0.64", "O 130 (Zn4) 2.97 -2.36 2.33 2.21 -2.42 0.98", "O 76 (InZn3) 2.99 2.76 2.64 2.48 2.79 0.42", "Zn 68 (4 O) 3.09 23.9 31.4 32.0 31.8 0.34", "Zn 35 (4 O) 3.11 12.9 -8.3 -8.4 -8.5 0.85", "O 128 (Zn4) 3.11 2.73 3.42 3.16 3.57 0.39", "Zn 61 (4 O) 3.12 -17.8 21.3 21.7 21.7 0.73", "O 80 (InZn3) 3.22 -2.22 -1.63 -1.55 -1.70 0.76", "O 119 (Zn4) 3.26 -1.78 -1.34 -1.30 -1.37 0.86", "O 93 (Zn4, was Zn5) 3.40 -1.96 -2.75 -2.65 -2.81 0.95", "O 113 (Zn4) 3.48 2.10 1.54 1.47 1.58 0.31", "O 85 (InZn3) 3.59 -2.61 -2.01 -1.84 -2.09 0.93", "Zn 31 (4 O) 3.64 34.1 29.1 29.7 29.5 0.03", "In 9 (5 O) 3.68 -174 -189 -188 -202 0.82", "O 97 (In2Zn2) 3.80 -2.34 -3.10 -2.92 -3.38 0.30", "Zn 26 (4 O) 3.95 29.3 23.3 23.8 23.7 0.58", "Zn 15 (4 O) 3.99 -18.6 -15.5 -15.8 -16.1 0.84", "Zn 49 (4 O) 4.00 -14.7 22.4 22.9 22.9 0.57"]}, "run_times": ["r²SCAN ground state, with core levels and field gradients, in VASP, 2 runs (150 atoms): 296 to 495 s each on 16 vCPUs (AMD EPYC).", "LAK ground state, with core levels and field gradients, in VASP (150 atoms): 371 s on 16 vCPUs (AMD EPYC).", "HSE06 ground state, with core levels and field gradients, in VASP (150 atoms): 2,375 s on 16 vCPUs (Intel Xeon)."]}